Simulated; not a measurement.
{"formula": "AgNO3", "space_group": "P2_12_12", "property": "spin–orbit splittings at the band edges", "method": {"name": "r²SCAN with spin–orbit coupling", "program": "dft", "known_error": "In our tests on 11 semiconductors with no atom heavier than tellurium, r²SCAN's split-off energies were typically 5% under the measured ones (in Carrier and Wei, arXiv:cond-mat/0403409), while its gaps are usually too narrow, and its spin splittings have had only one test against measurement (Sakano et al., arXiv:1205.3005)."}, "notes": ["The bands, and so the gap, were made self-consistent with spin–orbit coupling, with no atom moved.", "Coordinates of k are in the reciprocal axes of the conventional cell.", "The remaining notes are on the crystal's structure and ground state.", "r²SCAN puts Cu's and Ag's filled d levels too high, so such a compound's gap is typically 0.8 to 1.5 eV too narrow, and can close."], "structure": {"cell": {"a": 3.885, "b": 6.47, "c": 5.237}, "sites": [["Ag", "2a", 0, 0, 0.2063], ["N", "2b", 0, 0.5, 0.2873], ["O", "2b", 0, 0.5, 0.5278], ["O", "4c", 0.1747, 0.3682, 0.1681]], "relaxed_in": "r²SCAN", "starting_structure": "a calculated one from the Alexandria database"}, "values": {"r²SCAN_gap_without_the_coupling_eV": 2.5, "r²SCAN_gap_with_the_coupling_eV": 2.48, "valence_top_at": "near k = (0, 0.08, 0.5)", "conduction_bottom_at": "near k = (0.31, 0, 0)", "valence_spin_splitting_meV": 6, "valence_spin_splitting_coefficient_α_eV_Å": 0.08, "conduction_spin_splitting_meV": 2}, "ground_state": {"method": "r²SCAN", "program": "dft", "energy_above_hull_meV_per_atom": 26, "magnetic_order": "none"}, "notes_on_the_results": {"notes": ["Without the coupling, neither edge is a threefold level that lies clear of the other bands, so no split-off energy is given.", "Spins at the valence edge: the band's two branches lie 5.9 meV apart. The edge lies 0.081 Å⁻¹ from the zone-boundary point k = (0, 0, 0.5), where time reversal makes them meet, and under 1 meV higher than the band there. Near that point they part by 2αk, with a linear coefficient α of 0.08 eV Å along [0 0 1], under 0.05 along [0 1 0], and next to nothing at right angles to both. The edge was found in a direction in which α is under 0.05 eV Å. The spins point towards the point or away from it, in a radial pattern, one way where k lies along [1 0 0] and the other way where it lies across that. Their component along any one axis makes up at most 86% of their squared length, with each direction of k weighted by its splitting squared. But the spin–orbit field that splits the branches keeps less to one axis than the spins do, since they follow it more fully along some axes than along others. The field's share, which is the largest α² over the sum of α² along α's three principal axes, is 79%, and counts as the overall share. Rashba's pattern makes up 0% of the spins' squared length, with the same weights.", "Spins at the conduction edge: the band's two branches lie 2.0 meV apart. The edge is a valley away from the k-points at which time reversal makes them meet, so it has no linear coefficient.", "The remaining notes are on the crystal's structure and ground state.", "The crystal lies 26 meV per atom above another structure of this formula, one from the Materials Project in space group Pbca."]}, "run_times": {"this_property": ["r²SCAN+SOC single point with band energies (10 atoms, 72 k-points, with a search for the band edges over many further k-points): 10 s on 16 vCPUs (AMD EPYC)."]}}